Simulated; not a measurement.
{"formula": "AgTiWO6", "space_group": "C2/c", "property": "altermagnetism and spin splitting", "method": {"name": "r²SCAN", "program": "dft", "known_error": "Its classing of a given order agreed with a second analysis for all 137 antiferromagnets in our tests, so it is as sure as the calculated order and structure."}, "notes": ["These values belong to the calculated collinear order, which may well not be the real one, and another order would have others.", "In the calculated order, spins are opposed in all of the Ag–Ag pairs at 4.75 Å and in none at 5.07 Å. The real crystal's pattern can be another.", "The values leave out spin–orbit coupling.", "The remaining notes are on the crystal's structure and ground state.", "r²SCAN can choose the wrong magnetic order, or give one to a crystal that really has none."], "caution": "The crystal's structure or ground state is in some doubt; see the notes after the results.", "structure": {"cell": {"a": 5.068, "b": 9.026, "c": 9.503, "beta": 92.33}, "sites": [["Ag", "4a", 0, 0, 0], ["Ti", "4e", 0, 0.3596, 0.25], ["W", "4e", 0, 0.692, 0.25], ["O", "8f", 0.148, 0.4688, 0.8581], ["O", "8f", 0.1847, 0.1581, 0.8645], ["O", "8f", 0.1995, 0.2189, 0.358]], "relaxed_in": "r²SCAN", "starting_structure": "a calculated one from the Alexandria database"}, "values": {"is_altermagnet": false, "largest_spin_moment_within_a_sphere_μB": 0.43, "best_other_order_less_best_altermagnet_meV_per_magnetic_atom": -21}, "ground_state": {"method": "r²SCAN", "program": "dft", "energy_above_hull_meV_per_atom": 69, "magnetic_order": "antiferromagnetic", "kind_of_order_is_decided_in_this_method": false}, "notes_on_the_results": {"notes": ["It isn't an altermagnet, since a translation takes one spin's atoms to the other's, which makes the two spins' bands the same at every k-point. Of the orders that were searched, the best altermagnet lies 21 meV per Ag higher. That compares the best order of each sort on the structure and k-points of the search's rougher runs, and so leaves out what each gains by relaxing.", "The remaining notes are on the crystal's structure and ground state.", "The crystal's relaxation began in space group P-31c with 18 atoms in the primitive cell, and didn't keep that symmetry.", "The magnetic order is undecided, since the states that were compared may fill their orbitals differently.", "Against the structure on which the magnetic orders were first compared, the lowest one's relaxation strains the crystal by up to 2.4% and shifts atoms by up to 0.33 Å.", "Without a U, the gap in r²SCAN of a compound with moments on an open d shell can be several times too narrow."]}}